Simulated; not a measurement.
{"formula": "RbGeBr3", "space_group": "Pna2_1", "property": "phonon spectrum", "method": {"name": "harmonic phonons by finite displacements in r²SCAN+rVV10", "program": "The DFT code for the forces and phonopy 4.13 for the interpolation, with our own scripts for the force constants and sums", "known_error": "In our tests of r²SCAN on insulators without moments, the highest optical frequency at Γ, without any longitudinal shift, was typically 1.3% from the measured one (91 crystals) and the entropy at 298 K 1.2% (62), with nine in ten within about 6 and 4%, but one soft polar mode was 30% too low."}, "notes": ["The force constants are from frozen waves at 8 distinct wavevectors, on a superlattice that is at least 14 Å across.", "The LO–TO splitting is from Born charges and ε∞ found by perturbation theory with r²SCAN.", "The optical frequencies at Γ are without the shift of the longitudinal modes.", "The sums over the modes are given whether or not the crystal survives to each temperature, and leave out anharmonicity and thermal expansion.", "An instability between the calculated wavevectors could be missed, as could a weak one to a uniform strain.", "The Debye temperature is that of a Debye spectrum with the same mean frequency, and can lie far from the usual one, which rests on the sound waves.", "The dispersion's lines are in the reciprocal axes of the conventional cell, and run from Γ up to the wave that doubles the primitive cell. A point with * is interpolated, which is least sure for the lowest branches, and can make a real mode imaginary. At ζ = 0 the longitudinal modes have their shift for that direction.", "Wavevectors q are in the reciprocal axes of the conventional cell.", "The remaining notes are on the crystal's structure and ground state.", "The gap of a halide in r²SCAN+rVV10 is typically 25 to 35% too narrow, by our tests."], "values": {"has_imaginary_modes": false, "highest_frequency_cm-1": 217, "optical_frequencies_at_gamma_cm-1": [27, 29, 34, 34, 38, 40, 40, 41, 42, 43, 48, 49, 51, 51, 54, 54, 55, 56, 60, 60, 62, 64, 64, 67, 69, 71, 75, 76, 77, 79, 79, 81, 82, 83, 85, 87, 88, 91, 91, 93, 97, 98, 110, 110, 114, 149, 152, 154, 160, 162, 175, 190, 193, 198, 208, 212, 216], "highest_longitudinal_frequency_at_gamma_cm-1": 217, "frequencies_at_zone_boundary_cm-1": {"q = (0, 0, 1/2)": [17, 17, 19, 19, 35, 35, 37, 37, 37, 37, 43, 43, 48, 48, 49, 49, 54, 54, 54, 54, 58, 58, 58, 58, 64, 64, 71, 71, 76, 76, 77, 77, 79, 79, 81, 81, 85, 85, 86, 86, 92, 92, 93, 93, 103, 103, 110, 110, 150, 150, 161, 161, 187, 187, 192, 192, 210, 210, 215, 215], "q = (0, 1/2, 1/2)": [19, 19, 28, 28, 32, 32, 35, 35, 38, 38, 43, 43, 47, 47, 49, 49, 55, 55, 56, 56, 62, 62, 65, 65, 68, 68, 71, 71, 73, 73, 76, 76, 76, 76, 78, 78, 86, 86, 88, 88, 89, 89, 90, 90, 102, 102, 107, 107, 169, 169, 175, 175, 184, 184, 189, 189, 206, 206, 215, 215], "q = (0, 1/2, 0)": [19, 19, 26, 26, 30, 30, 33, 33, 41, 41, 43, 43, 47, 47, 49, 49, 51, 51, 54, 54, 62, 62, 65, 65, 67, 67, 70, 70, 73, 73, 76, 76, 78, 78, 79, 79, 84, 84, 87, 87, 90, 90, 93, 93, 101, 101, 111, 111, 161, 161, 170, 170, 183, 183, 189, 189, 206, 206, 216, 216], "q = (1/2, 1/2, 1/2)": [21, 21, 22, 22, 29, 29, 30, 30, 41, 41, 41, 41, 43, 43, 46, 46, 53, 53, 57, 57, 61, 61, 64, 64, 69, 69, 71, 71, 72, 72, 74, 74, 79, 79, 81, 81, 85, 85, 87, 87, 91, 91, 92, 92, 107, 107, 109, 109, 153, 153, 154, 154, 190, 190, 190, 190, 211, 211, 211, 211], "q = (1/2, 1/2, 0)": [21, 21, 26, 26, 29, 29, 30, 30, 36, 36, 40, 40, 43, 43, 46, 46, 48, 48, 55, 55, 61, 61, 62, 62, 69, 69, 70, 70, 75, 75, 78, 78, 79, 79, 80, 80, 85, 85, 89, 89, 91, 91, 95, 95, 107, 107, 112, 112, 152, 152, 153, 153, 166, 166, 200, 200, 208, 208, 214, 214], "q = (1/2, 0, 0)": [23, 23, 24, 24, 30, 30, 34, 34, 38, 38, 43, 43, 45, 45, 48, 48, 51, 51, 56, 56, 63, 63, 64, 64, 65, 65, 68, 68, 72, 72, 76, 76, 79, 79, 81, 81, 83, 83, 85, 85, 89, 89, 95, 95, 103, 103, 112, 112, 162, 162, 173, 173, 177, 177, 193, 193, 208, 208, 214, 214], "q = (1/2, 0, 1/2)": [23, 23, 23, 23, 33, 33, 33, 33, 44, 44, 44, 44, 47, 47, 47, 47, 56, 56, 56, 56, 62, 62, 62, 62, 66, 66, 66, 66, 75, 75, 75, 75, 79, 79, 79, 79, 85, 85, 85, 85, 91, 91, 91, 91, 106, 106, 106, 106, 173, 173, 173, 173, 186, 186, 186, 186, 212, 212, 212, 212]}, "dispersion_cm-1": {"(ζ, 0, 0)": {"ζ = 0": [0, 0, 0, 27, 29, 34, 35, 39, 40, 40, 41, 41, 43, 48, 49, 51, 51, 54, 54, 55, 56, 60, 60, 62, 64, 65, 67, 70, 71, 75, 76, 77, 79, 79, 82, 83, 83, 85, 87, 88, 91, 91, 93, 97, 98, 110, 112, 114, 149, 152, 154, 162, 175, 190, 193, 198, 208, 209, 212, 216], "ζ = 1/4*": [13, 15, 20, 28, 30, 32, 36, 37, 38, 38, 40, 43, 44, 45, 48, 49, 51, 52, 55, 56, 58, 60, 61, 65, 65, 66, 68, 71, 72, 74, 75, 75, 79, 79, 81, 82, 83, 84, 86, 87, 90, 91, 92, 97, 99, 107, 111, 113, 157, 160, 160, 163, 178, 187, 189, 198, 208, 209, 213, 215], "ζ = 1/2": [23, 23, 24, 24, 30, 30, 34, 34, 38, 38, 43, 43, 45, 45, 48, 48, 51, 51, 56, 56, 63, 63, 64, 64, 65, 65, 68, 68, 72, 72, 76, 76, 79, 79, 81, 81, 83, 83, 85, 85, 89, 89, 95, 95, 103, 103, 112, 112, 162, 162, 173, 173, 177, 177, 193, 193, 208, 208, 214, 214]}, "(0, ζ, 0)": {"ζ = 0": [0, 0, 0, 27, 29, 34, 35, 38, 40, 40, 41, 41, 43, 48, 49, 51, 51, 54, 54, 55, 60, 60, 60, 62, 64, 64, 67, 69, 71, 75, 76, 77, 79, 80, 81, 83, 84, 85, 87, 88, 91, 91, 93, 97, 98, 110, 110, 114, 152, 154, 160, 162, 175, 190, 193, 193, 201, 208, 216, 217], "ζ = 1/4*": [12, 15, 22, 27, 28, 33, 35, 36, 37, 38, 42, 43, 44, 44, 49, 51, 51, 52, 56, 57, 60, 62, 62, 64, 65, 65, 68, 69, 71, 73, 75, 77, 79, 79, 80, 83, 84, 85, 87, 88, 91, 91, 91, 96, 98, 106, 111, 113, 157, 160, 163, 169, 173, 188, 191, 193, 202, 208, 215, 217], "ζ = 1/2": [19, 19, 26, 26, 30, 30, 33, 33, 41, 41, 43, 43, 47, 47, 49, 49, 51, 51, 54, 54, 62, 62, 65, 65, 67, 67, 70, 70, 73, 73, 76, 76, 78, 78, 79, 79, 84, 84, 87, 87, 90, 90, 93, 93, 101, 101, 111, 111, 161, 161, 170, 170, 183, 183, 189, 189, 206, 206, 216, 216]}, "(0, 0, ζ)": {"ζ = 0": [0, 0, 0, 27, 30, 34, 34, 38, 40, 40, 41, 42, 43, 48, 49, 51, 51, 54, 54, 55, 56, 60, 60, 62, 64, 67, 67, 69, 71, 75, 77, 77, 79, 81, 82, 82, 83, 85, 87, 88, 91, 91, 93, 97, 98, 110, 110, 114, 149, 152, 160, 162, 163, 190, 193, 198, 208, 212, 214, 216], "ζ = 1/4*": [9, 10, 20, 24, 26, 35, 35, 37, 39, 40, 43, 45, 45, 47, 47, 51, 52, 53, 54, 56, 56, 57, 60, 62, 62, 66, 69, 70, 72, 76, 77, 77, 79, 81, 81, 82, 84, 85, 86, 87, 91, 92, 92, 96, 99, 108, 110, 112, 149, 152, 160, 163, 171, 191, 193, 196, 209, 211, 214, 216], "ζ = 1/2": [17, 17, 19, 19, 35, 35, 37, 37, 37, 37, 43, 43, 48, 48, 49, 49, 54, 54, 54, 54, 58, 58, 58, 58, 64, 64, 71, 71, 76, 76, 77, 77, 79, 79, 81, 81, 85, 85, 86, 86, 92, 92, 93, 93, 103, 103, 110, 110, 150, 150, 161, 161, 187, 187, 192, 192, 210, 210, 215, 215]}}, "density_of_states": {"bin_width_cm-1": 20, "percent_of_modes": [2, 14, 19, 23, 16, 6, 0, 3, 6, 5, 7]}, "mean_frequency_cm-1": 88, "mean_frequency_by_element_cm-1": {"Rb": 61, "Ge": 134, "Br": 82}, "debye_temperature_of_the_mean_frequency_K": 169, "widest_gap_cm-1": 35, "branch_groups": [{"branches": 48, "range_cm-1": [0, 114], "kinetic_energy_percent": {"Br": 64, "Rb": 25, "Ge": 11}}, {"branches": 12, "range_cm-1": [149, 217], "kinetic_energy_percent": {"Ge": 57, "Br": 43}}], "zero_point_energy_meV_per_atom": 16.4, "vibrational_free_energy_meV_per_atom": {"50 K": 14, "100 K": 4, "200 K": -32, "298 K": -79, "600 K": -270, "1000 K": -582}, "vibrational_entropy_J_per_K_mol_atoms": {"50 K": 12.7, "100 K": 25.7, "200 K": 41.5, "298 K": 51.2, "600 K": 68.4, "1000 K": 81.1}, "isochoric_heat_capacity_J_per_K_mol_atoms": {"50 K": 15.7, "100 K": 21.3, "200 K": 23.9, "298 K": 24.4, "600 K": 24.8, "1000 K": 24.9}, "isochoric_specific_heat_at_298_K_J_per_g_K": 0.307, "mean_on_site_force_constant_N_per_m": {"Rb": 22, "Ge": 94, "Br": 43}, "rms_displacement_along_one_axis_at_298_K_Å": {"Rb": 0.212, "Ge": 0.158, "Br": 0.201}, "rms_displacement_along_one_axis_at_0_K_Å": {"Rb": 0.063, "Ge": 0.051, "Br": 0.061}, "rms_displacement_by_axis_at_298_K_Å": {"Rb": {"a": 0.206, "b": 0.228, "c": 0.2}, "Ge": {"a": 0.155, "b": 0.16, "c": 0.159}, "Br": {"a": 0.203, "b": 0.202, "c": 0.198}}}, "structure": {"cell": {"a": 8.187, "b": 7.407, "c": 11.17}, "sites": [["Rb", "4a", 0.0911, 0.0395, 0], ["Ge", "4a", 0.0338, 0.5184, 0.2303], ["Br", "4a", 0.0065, 0.5799, 0.0082], ["Br", "4a", 0.1816, 0.8089, 0.2832], ["Br", "4a", 0.2051, 0.8307, 0.7104]], "relaxed_in": "r²SCAN+rVV10", "starting_structure": "a measured one from the Crystallography Open Database"}, "ground_state": {"method": "r²SCAN+rVV10", "program": "dft", "energy_above_hull_meV_per_atom": 0, "magnetic_order": "none"}, "notes_on_the_results": {"notes": ["The zone's boundary is listed only where a wave doubles the cell. The softest mode there has 62% of its kinetic energy on Br, 21% on Rb and 18% on Ge, and moves the atoms mostly along b."]}, "run_times": {"this_property": ["r²SCAN+rVV10 single point, 136 runs: from 15 s (20 atoms, 64 k-points) to 67 s (40 atoms, 32 k-points) on 16 vCPUs (AMD EPYC), summing to 84 min.", "r²SCAN DFPT permittivity and Born charges with their ground state (20 atoms, 24 k-points, 100-point k-mesh for the density and further k-points of its own for the field's response): 99 s on 16 vCPUs (AMD EPYC).", "phonopy, phonon spectrum and thermal properties from given force constants (20 atoms): 3 s on 4 vCPUs (AMD EPYC).", "phonopy, phonon density of states from given force constants (20 atoms): 2 s on 4 vCPUs (AMD EPYC).", "phonopy, phonon dispersion from given force constants (20 atoms): 2 s on 4 vCPUs (AMD EPYC).", "Together these used 23 vCPU-hours."]}}